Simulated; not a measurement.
{"title": "Diffusion of Mo through NbAl₃, by Al vacancies", "series": ["Guests in NbAl₃, on the Al site", "Mo in intermetallic compounds, on a host atom's site"], "method": "Plane-wave PAW DFT in our DFT code, in a neutral periodic cell of the ideal crystal, of fixed size, at 0 K, with no zero-point energy or spin–orbit coupling. The learned potential PET-OMat-S 1.0 proposed starting structures, and gives none of the values. r²SCAN relaxed them with quicker settings: a 2×2×2 k-mesh, a smearing of 0.2 eV, coarser grids, larger cores for a host's late metals, and plane waves that fade out around 390 eV. r²SCAN's energies are single points at those structures, on a 6×6×5 mesh (interpolated from a coarser one) with that cutoff at 450 eV and a search for lower electronic and magnetic states, and are extrapolated from a smearing of 0.1 eV to none. PBEsol, RPBE and optB86b-vdW gave single points on the coarse mesh, with spin only where r²SCAN has moments and with those structures stretched to each one's own lattice, and take r²SCAN's correction for the mesh.", "search": "The potential found 25 forms and tried 93 paths between them. r²SCAN then made 17 relaxations, screened the saddles that could matter by single points, and made 6 climbing-image elastic bands, from bent starts. No saddle's vibrations were calculated. The search allows one vacancy, within 5.2 Å of the guest, and at most one host atom on a wrong site, so it leaves out clusters of vacancies. This is diffusion through the perfect lattice, while in a real film grain boundaries are often much faster.", "definitions": "The migration barrier is the highest saddle of the lowest path found on which the guest can travel without end, over the defect's lowest form. The pair has to travel as a whole, so the vacancy must also get round the guest, or leave it and come back. A binding energy is positive where the two attract. The activation energies are the highest saddle over the lone guest on its site, with and without the cost of making the vacancy, and hold at low temperature while few guests are paired. But where a vacancy costs less than the binding energy, most guests on these sites are paired in equilibrium, so the one with equilibrium vacancies counts from the pair, and equals the migration barrier. Clusters aren't allowed for. A guest that prefers another sort of site has to pay that difference too. A removed host atom goes to a reservoir at either of two limits. Each is where the host meets that pure element (body-centred cubic Nb; face-centred cubic Al) or, if that comes first, where the other element's vacancies cost nothing. Each method has its own limits, which are named as in r²SCAN. These are outer bounds, which ignore antisites, the host's other compounds and any that the guest would form. A relaxation volume is by how much the defect would swell the crystal at a fixed shape (which the bulk modulus also assumes), and directions are on the conventional cell's three axes.", "known_errors": "Against measurements, the main method's activation energies with equilibrium vacancies, taken at a pure element's chemical potential or midway between the two and not at these records' narrower limits, were 51% off on average (2.25 eV, and at worst 101% too high, for Mo in MoSi₂) for 10 cases in TiC, ZrC, NbC, NiAl, MoSi₂, TiSi₂, CoSi₂ and TiN, and 9 were too high. That misses our mark for the values. The other functionals erred alike. The cell's size and the search's limits explain a part. The rest, which wasn't tested, is probably that real samples are off stoichiometry, and diffuse by clusters of defects or along boundaries. So diffusion in a real film may be many decades faster. The barrier wasn't checked apart from the other terms. In tests, a final mesh 1.6 times as dense moved 9 barriers by 0.01 eV on average (0.4% of their size, and 0.03 eV at most), and 21 vacancies' formation energies by 0.03 eV on average (1.4% of their size, and 0.13 eV at most). Cells of twice the size moved 14 barriers by 0.09 eV on average (3.0% of their size, and 0.39 eV at most), and 12 vacancies' formation energies by 0.07 eV on average (2.3% of their size, and 0.29 eV at most). VASP in our DFT code's place moved 7 barriers by 0.01 eV on average (0.3% of their size, and 0.02 eV at most), and 4 vacancies' formation energies by 0.01 eV on average (0.3% of their size, and 0.02 eV at most). The search can miss a lower path or form. Of 53 routes that a test searched again, twice as hard and with other potentials, 4 ended with a saddle or a resting form over 0.1 eV lower, and 2 with one that much higher, by up to 23% of the barrier. Binding energies are less sure in proportion. The denser mesh moved 7 of them by 0.03 eV on average (9% of their size, and 0.06 eV at most), and the larger cells moved 10 by 0.04 eV (10%, and 0.14 eV at most).", "doubts": ["Some of these results are doubtful; see the notes after them."], "host": {"name": "NbAl₃", "structure": "TiAl₃ type", "space_group": "I4/mmm (139)", "r²SCAN lattice constants, Å": [3.835, 3.835, 8.579], "r²SCAN bulk modulus, GPa": 136, "supercell": "108 sites, at least 11.5 Å from their images", "formation energy, eV per atom": {"r²SCAN": -0.48, "PBEsol": -0.42, "RPBE": -0.42, "optB86b-vdW": -0.42}, "r²SCAN mean Bader charges, e": {"Nb": -0.58, "Al": 0.19}, "r²SCAN chemical potentials, in eV from the pure elements'": {"Nb-rich": {"Nb": 0.0, "Al": -0.64}, "Al-rich": {"Nb": -1.93, "Al": 0.0}}}, "values": {"migration barrier, eV": {"r²SCAN": 1.82, "PBEsol": 1.58, "RPBE": 1.56, "optB86b-vdW": 1.55}, "vacancy's formation energy, eV": {"against pure Al": {"r²SCAN": 2.42, "PBEsol": 2.29, "RPBE": 2.06, "optB86b-vdW": 2.18}, "Nb-rich": {"r²SCAN": 1.78, "PBEsol": 1.73, "RPBE": 1.5, "optB86b-vdW": 1.62}, "Al-rich": {"r²SCAN": 2.42, "PBEsol": 2.29, "RPBE": 2.06, "optB86b-vdW": 2.18}}, "activation energy with equilibrium vacancies, eV": {"Nb-rich": {"PBEsol": 2.37, "RPBE": 2.16, "optB86b-vdW": 2.23}, "Al-rich": {"PBEsol": 2.93, "RPBE": 2.72, "optB86b-vdW": 2.79}}, "the path's highest hop that moves the guest": {"in which": "the guest moves 1.11 Å", "its top over the lowest pair, eV": {"r²SCAN": 1.47, "PBEsol": 1.32, "RPBE": 1.3, "optB86b-vdW": 1.31}}, "directions": "That barrier is for travel within the (0 0 1) plane or any equivalent. A vacancy that goes further than 5.2 Å from the guest wasn't tried, and might open more directions at that barrier.", "migration barrier in all three dimensions (an upper bound), eV": {"r²SCAN": 2.07, "PBEsol": 1.89, "RPBE": 1.81, "optB86b-vdW": 1.85}}, "rates": {"about": "Each is log₁₀ of a rate in s⁻¹, as ν exp(−E/kT) with that functional's energy. ν is 4.8 THz, the frequency in a sine-shaped well of the limiting hop's r²SCAN height, length and mass. That leaves out the entropy and the number of equivalent hops, which can add two or more decades, and an error of 0.1 eV is 0.75 decades at 400 °C.", "one pair's passages over the highest saddle": {"100 °C": {"r²SCAN": -11.9, "PBEsol": -8.7, "RPBE": -8.4, "optB86b-vdW": -8.2}, "400 °C": {"r²SCAN": -1.0, "PBEsol": 0.8, "RPBE": 1.0, "optB86b-vdW": 1.1}, "800 °C": {"r²SCAN": 4.1, "PBEsol": 5.3, "RPBE": 5.3, "optB86b-vdW": 5.4}}}, "the lowest form, in r²SCAN": {"form": "The guest is on a site of Nb, 0.11 Å from its centre. Empty or shared site: Al (2.8 Å from the guest). An atom of Nb (2.7 Å from the guest) stands on a site of Al.", "guest's nearest atoms' distances, Å": {"Al": [2.62, 2.62, 2.81, 2.81, 2.83, 2.83, 2.86, 2.86, 2.88, 2.88], "Nb": [2.73]}, "guest's Bader charge, e": -1.66, "guest's Bader volume, Å³": 25.5, "guest's moment, μB": 0.0, "relaxation volume, Å³": -1.7, "atoms around the guest (x y z from it, Å)": "Al -1.78 1.92 0.00; Al -1.80 -1.91 0.00; Nb 1.99 -1.86 0.00; Al -1.82 0.01 2.14; Al -1.82 0.01 -2.14; Al 0.11 1.92 2.08; Al 0.11 1.92 -2.08; Al 0.08 -1.91 2.12; Al 0.08 -1.91 -2.12; Al 2.02 0.07 2.05; Al 2.02 0.07 -2.05"}, "the highest saddle, in r²SCAN": {"on a hop in which": "an atom of Al moves 2.42 Å", "that atom's nearest atoms' distances, Å": {"Nb": [2.62, 2.64], "Al": [2.63, 2.65, 2.87, 2.91, 2.96], "Mo": [2.92]}, "guest's nearest atoms' distances, Å": {"Al": [2.71, 2.76, 2.81, 2.86, 2.88, 2.89, 2.92, 2.92], "Nb": [2.75, 2.81, 2.85, 2.93]}, "guest's Bader charge, e": -0.85, "guest's Bader volume, Å³": 21.4, "guest's moment, μB": 0.0, "relaxation volume, Å³": 0.5, "atoms around the guest (x y z from it, Å)": "Al 1.96 -1.87 0.01; Nb -1.77 0.16 -2.09; Al -1.82 2.08 0.02; Al -1.82 0.11 2.13; Nb 0.13 -1.73 2.21; Nb 1.97 0.13 -2.05; Al 1.99 2.06 0.02; Al 0.09 -1.80 -2.24; Al 2.02 0.14 2.06; Al -0.85 -2.79 0.00; Al 0.10 2.09 -2.04; Nb 0.09 2.03 2.10"}, "path": {"about": "Energies here are r²SCAN's with the quicker settings, over form A, which is the lowest with the final ones. These hops can be repeated without end, and each round advances the guest by 1.92 Å along [0 1 0] on average.", "forms": {"A": {"energy, eV": 0.0, "form": "The guest is on a site of Nb, 0.11 Å from its centre. Empty or shared site: Al (2.8 Å from the guest). An atom of Nb (2.7 Å from the guest) stands on a site of Al."}, "B": {"energy, eV": 0.8, "form": "The guest is on a site of Al, 0.14 Å from its centre. Empty site: Al (2.7 Å from the guest)."}, "C": {"energy, eV": 1.1, "form": "The guest is on a site of Al, 0.06 Å from its centre. Empty site: Al (3.8 Å from the guest)."}, "D": {"energy, eV": 1.32, "form": "The guest is on a site of Al, 0.25 Å from its centre. Empty site: Al (2.5 Å from the guest)."}, "E": {"energy, eV": 1.39, "form": "The guest lies off the sites, 1.35 Å from the nearest. Empty sites: Al (1.4 Å from the guest), Al (1.4 Å from the guest)."}}, "hops": [{"from": "B", "to": "C", "in which": "an atom of Al moves 2.6 Å", "top, eV": 1.82}, {"from": "C", "to": "D", "in which": "an atom of Al moves 2.42 Å", "top, eV": 1.85}, {"from": "D", "to": "E", "in which": "the guest moves 1.11 Å", "top, eV": 1.46}, {"from": "E", "to": "D", "in which": "the guest moves 1.11 Å", "top, eV": 1.46}, {"from": "D", "to": "C", "in which": "an atom of Al moves 2.42 Å", "top, eV": 1.85}, {"from": "C", "to": "B", "in which": "an atom of Al moves 2.6 Å", "top, eV": 1.82}]}, "notes_on_the_results": {"doubts": ["A host atom's hop limits the path, and atoms can take wrong sites well under its top. Cycles with two host atoms on wrong sites weren't tried, so the barrier is an upper bound.", "The host's atoms are arranged otherwise in the lowest pair than round the lone vacancy. The other methods take r²SCAN's choice for each, which may itself make their binding energies differ."]}, "run_times": ["r²SCAN relaxation of the perfect supercell, in our DFT code (108 atoms): 38 s on 16 vCPUs (AMD EPYC).", "r²SCAN single points at the full cutoff, on the fine mesh with a search for lower electronic states, and on the coarse mesh, in our DFT code, 8 runs (107 to 108 atoms): 27 to 38 s each on one H100.", "single points in PBEsol, RPBE, optB86b-vdW, in our DFT code, 4 runs (107 to 108 atoms): 12 to 41 s each on one H100.", "relaxations of a reference crystal or molecule in each functional, in our DFT code, 8 runs (1 to 4 atoms): 4 to 59 s each on 8 vCPUs (AMD EPYC, AMD EPYC 9755).", "a search for forms and paths with the learned potential PET-OMat-S 1.0, which only proposes structures (107 atoms): 468 s on 8 vCPUs (Intel Xeon).", "a stretch of the search for the lowest path, which is many r²SCAN relaxations and elastic bands, in our DFT code (107 atoms): 136 s on one H100.", "a search for single sites' forms with the learned potential PET-OMat-S 1.0, which only proposes structures, 2 runs (107 to 108 atoms): 123 to 276 s each on 4 vCPUs (AMD EPYC).", "r²SCAN relaxations of one site, in our DFT code, 2 runs (107 to 108 atoms): 128 to 317 s each on 8 vCPUs (AMD EPYC, AMD EPYC 9755)."]}